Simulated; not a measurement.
{"material": "amorphous C₅₃H₄₇ at 1.715 g/cm³", "family": "covalent amorphous films", "design": {"base": "C", "second": "H", "second_percent": 47, "third": null, "third_percent": 0, "fourth": null, "fourth_percent": 0, "packing": 74}, "nominal_atomic_percent": {"C": 53.0, "H": 47.0}, "method": "One cell of this glass, which learned potentials quenched from the melt and DFT then relaxed. One cell's values scatter about the glass's. Springs hindered gas molecules from forming while it was hot, and where there is Si they also hinder any O from bonding to C or H. The density is an input. So fast a quench leaves far more dangling bonds than a real film has, and the composition may really crystallise or unmix. VASP then calculated the cells in r²SCAN+rVV10 at one k-point, without spin. A cell counts as relaxed if no force is over 0.15 eV/Å. A learned potential proposes how the ions follow a strain or a field, and directions in which it slides are pinned. That can leave one cell's modulus a fifth too high. The moduli are Voigt's averages, an upper bound. Neighbours are counted within 0.4 Å of the sum of their covalent radii but not across four-membered rings, and their means are over the atoms other than hydrogen. The mean bond length averages each kind of bond's median, and leaves out bonds to hydrogen. The formation energy is from the elements' crystals and molecules, whose runs had their own cutoff and k-meshes, with no correction. The electrons' responses are plain r²SCAN's. The spectrum is of independent electrons on a finer mesh, with the empty bands raised by HSE06's shift. The index is at 633 nm, from ε∞ in a finite field, with that spectrum's dispersion. A defect's absorption can pull a cell's index below √ε∞.", "check_against_measurements": {"summary": "Against measurements on deposited films, at their measured densities, this method's mean error, and its root-mean-square error in a change, were: Young's modulus 15% high and 31% (9 cases, and 4 with no value); index 31% high and 76% (10 cases, and 7 with no value); dielectric constant κ 4% low and 23% (13 cases, and 1 with no value). Over amorphous materials of all sorts, they were 1% high and 2% for 50 bond lengths, and 1% high and 13% for 53 coordination numbers. The index did no better than predicting no change. No formation energy or thermal conductivity was compared.", "properties": {"Young's modulus": {"bar": "missed, with an error in a change of 31%, against a bar of 22% and 143% for predicting no change", "least_change_taken_as_resolved": "37%"}, "dielectric constant κ": {"bar": "missed, with an error in a change of 23%, against a bar of 15% and 40% for predicting no change", "least_change_taken_as_resolved": "27%"}, "mean bond length": {"bar": "missed, with an error in a change of 2.7% among films, against a bar of 2% and 22% for predicting no change", "least_change_taken_as_resolved": "4%"}, "mean coordination number": {"bar": "missed, with an error in a change of 13% (15% among films), against a bar of 10% and 69% for predicting no change", "least_change_taken_as_resolved": "17%"}}, "failed": {"refractive index": "an error in a change of 76%, against a bar of 3.5% and 18% for predicting no change"}}, "atoms_in_the_cell": {"C": 79, "H": 70}, "density_g_per_cm3": 1.715, "youngs_modulus_gpa": 95.905, "mean_coordination": 3.418, "mean_bond_length_angstrom": 1.488, "formation_energy_ev_per_atom": 0.092, "pressure_gpa": 6.129, "bulk_modulus_gpa": 80.056, "shear_modulus_gpa": 36.877, "hse06_gap_between_levels_at_gamma_ev": 0.357, "failures": ["It gave no response to a field. Its ε∞ was very uneven or far too large, as a level in the gap can make it, and is left out."], "structure_from_the_learned_potential": {"cubic_cell_side_angstrom": 9.957, "positions_angstrom": {"C": [[1.328, 3.342, 5.852], [4.832, 3.207, 5.83], [7.329, 2.734, 6.432], [7.922, 4.756, 4.208], [4.825, 5.748, 0.883], [8.251, 9.502, 4.289], [2.263, 8.112, 5.887], [1.869, 4.477, 2.998], [0.229, 8.878, 0.301], [3.924, 6.391, 2.995], [2.963, 4.421, 1.978], [7.129, 8.57, 3.995], [9.631, 8.021, 2.913], [8.327, 1.865, 5.557], [6.217, 0.592, 4.732], [1.81, 9.518, 6.254], [2.283, 0.832, 5.501], [4.759, 9.444, 9.388], [3.865, 5.543, 1.875], [1.307, 9.945, 7.425], [9.737, 1.827, 9.606], [2.098, 7.298, 0.079], [8.344, 4.25, 2.875], [4.585, 3.023, 0.79], [8.314, 6.487, 5.989], [5.962, 0.056, 2.248], [1.295, 1.447, 7.527], [9.333, 7.384, 6.607], [4.487, 9.197, 7.925], [8.486, 7.338, 2.345], [7.322, 6.167, 0.501], [8.854, 1.915, 1.983], [0.078, 2.138, 1.119], [6.092, 6.296, 1.23], [0.577, 6.568, 6.964], [4.563, 5.158, 9.54], [6.612, 4.3, 4.593], [2.058, 1.105, 4.022], [2.677, 5.509, 6.555], [1.77, 1.978, 6.362], [0.997, 7.743, 2.293], [8.671, 5.7, 4.901], [3.853, 0.631, 9.922], [1.847, 6.794, 6.602], [6.197, 9.905, 9.669], [2.176, 4.549, 5.544], [2.445, 4.973, 4.283], [5.971, 9.478, 3.684], [7.376, 5.699, 9.024], [8.132, 2.789, 2.669], [3.78, 5.12, 7.29], [6.066, 1.432, 9.698], [5.839, 2.06, 8.349], [9.81, 6.44, 0.469], [4.656, 3.779, 9.495], [4.917, 3.186, 8.261], [4.465, 3.833, 7.127], [6.792, 1.803, 7.454], [7.85, 4.295, 8.741], [7.038, 6.627, 8.133], [8.22, 3.709, 7.338], [6.11, 7.04, 2.429], [4.869, 1.572, 0.65], [6.694, 9.438, 1.059], [9.515, 9.038, 3.834], [8.489, 6.635, 1.11], [7.716, 0.665, 4.883], [5.115, 1.046, 2.014], [3.273, 3.246, 1.431], [6.982, 6.444, 6.653], [6.298, 3.451, 5.587], [0.885, 2.251, 8.682], [3.375, 6.034, 4.167], [4.174, 5.856, 8.439], [4.754, 8.618, 3.905], [4.77, 7.571, 2.826], [0.808, 7.576, 0.787], [1.499, 3.427, 8.885], [7.26, 7.545, 2.958]], "H": [[4.642, 2.14, 5.914], [8.791, 4.233, 9.298], [6.758, 7.6, 8.516], [9.713, 6.346, 9.346], [0.761, 3.139, 4.941], [6.885, 8.089, 4.943], [6.885, 9.535, 8.908], [8.893, 7.876, 7.477], [8.511, 0.897, 2.049], [9.506, 9.304, 1.029], [2.677, 1.957, 3.743], [4.399, 8.069, 1.917], [5.353, 3.427, 1.473], [7.195, 3.628, 9.296], [4.841, 8.183, 4.901], [1.031, 9.597, 0.152], [4.013, 6.915, 8.487], [6.611, 8.373, 1.016], [0.295, 5.497, 0.814], [1.025, 1.366, 3.797], [2.387, 6.261, 0.194], [2.9, 7.923, 0.457], [6.464, 5.523, 6.41], [4.59, 8.515, 9.933], [2.298, 3.743, 8.243], [9.481, 0.787, 9.464], [3.381, 0.783, 5.609], [2.622, 2.393, 1.541], [1.219, 4.101, 9.676], [1.027, 9.283, 8.215], [1.083, 5.175, 2.705], [4.26, 3.604, 4.999], [0.6, 3.684, 6.579], [5.811, 1.555, 4.448], [5.734, 0.306, 5.675], [1.485, 6.881, 2.734], [0.42, 3.167, 1.198], [8.592, 4.498, 6.705], [9.631, 8.177, 5.921], [3.338, 1.129, 9.101], [6.94, 1.897, 0.21], [7.677, 4.737, 2.155], [3.735, 6.516, 5.054], [8.799, 2.516, 4.822], [0.459, 9.535, 4.131], [4.532, 1.483, 2.817], [1.983, 7.483, 8.971], [9.142, 1.536, 6.207], [0.36, 5.6, 7.404], [1.675, 8.581, 2.469], [1.399, 3.505, 3.092], [6.319, 7.227, 6.258], [8.83, 2.358, 9.345], [7.246, 2.395, 3.146], [4.491, 0.175, 7.369], [9.08, 3.089, 7.549], [2.056, 7.946, 4.824], [3.099, 0.279, 0.669], [7.474, 0.988, 7.677], [0.906, 1.504, 1.446], [3.501, 8.769, 7.818], [9.345, 4.574, 2.614], [9.637, 8.742, 9.327], [9.673, 5.883, 4.522], [2.343, 0.281, 3.371], [5.794, 4.606, 3.936], [5.216, 8.524, 7.475], [3.348, 8.156, 5.93], [7.76, 9.63, 1.131], [3.825, 9.175, 3.859]]}}, "structure_relaxed_by_dft": {"cubic_cell_side_angstrom": 9.957, "positions_angstrom": {"C": [[1.312, 3.347, 5.852], [4.821, 3.19, 5.826], [7.328, 2.737, 6.436], [7.931, 4.758, 4.209], [4.818, 5.721, 0.898], [8.278, 9.531, 4.282], [2.235, 8.132, 5.878], [1.844, 4.468, 2.995], [0.241, 8.897, 0.293], [3.931, 6.376, 3.014], [2.953, 4.402, 1.993], [7.164, 8.571, 4.008], [9.661, 8.043, 2.909], [8.332, 1.899, 5.546], [6.227, 0.597, 4.735], [1.777, 9.536, 6.245], [2.251, 0.85, 5.5], [4.771, 9.413, 9.394], [3.872, 5.521, 1.895], [1.3, 0.005, 7.433], [9.723, 1.836, 9.602], [2.11, 7.308, 0.055], [8.322, 4.25, 2.851], [4.591, 3.004, 0.807], [8.31, 6.517, 5.973], [5.97, 0.035, 2.258], [1.3, 1.459, 7.546], [9.32, 7.427, 6.591], [4.484, 9.151, 7.931], [8.511, 7.332, 2.346], [7.324, 6.164, 0.514], [8.863, 1.91, 1.99], [0.076, 2.14, 1.116], [6.105, 6.291, 1.236], [0.548, 6.582, 6.964], [4.558, 5.132, 9.558], [6.608, 4.294, 4.587], [2.071, 1.134, 4.017], [2.659, 5.536, 6.559], [1.763, 1.994, 6.368], [1.025, 7.751, 2.281], [8.677, 5.719, 4.886], [3.852, 0.601, 9.925], [1.827, 6.798, 6.579], [6.211, 9.889, 9.668], [2.141, 4.571, 5.551], [2.391, 4.99, 4.285], [5.989, 9.464, 3.702], [7.375, 5.696, 9.036], [8.131, 2.787, 2.67], [3.779, 5.126, 7.297], [6.062, 1.418, 9.701], [5.834, 2.049, 8.345], [9.824, 6.457, 0.456], [4.661, 3.755, 9.5], [4.919, 3.178, 8.261], [4.454, 3.841, 7.123], [6.799, 1.798, 7.453], [7.868, 4.299, 8.748], [7.043, 6.626, 8.144], [8.225, 3.717, 7.338], [6.133, 7.029, 2.443], [4.864, 1.547, 0.651], [6.715, 9.425, 1.062], [9.544, 9.069, 3.812], [8.51, 6.644, 1.116], [7.736, 0.696, 4.86], [5.116, 1.017, 2.016], [3.283, 3.221, 1.463], [6.979, 6.428, 6.666], [6.287, 3.443, 5.574], [0.88, 2.269, 8.688], [3.322, 6.056, 4.162], [4.164, 5.842, 8.457], [4.773, 8.596, 3.932], [4.791, 7.549, 2.849], [0.826, 7.593, 0.774], [1.492, 3.446, 8.889], [7.286, 7.541, 2.967]], "H": [[4.64, 2.121, 5.939], [8.828, 4.256, 9.289], [6.756, 7.597, 8.533], [9.717, 6.386, 9.327], [0.768, 3.136, 4.925], [6.956, 8.086, 4.963], [6.908, 9.528, 8.904], [8.879, 7.951, 7.447], [8.534, 0.885, 2.065], [9.514, 9.321, 1.022], [2.708, 1.985, 3.765], [4.41, 8.056, 1.942], [5.365, 3.406, 1.497], [7.232, 3.612, 9.31], [4.861, 8.159, 4.931], [1.043, 9.622, 0.148], [3.978, 6.901, 8.519], [6.66, 8.356, 1.008], [0.317, 5.508, 0.782], [1.042, 1.407, 3.77], [2.389, 6.265, 0.169], [2.923, 7.926, 0.434], [6.48, 5.492, 6.442], [4.613, 8.481, 9.946], [2.321, 3.747, 8.272], [9.482, 0.791, 9.451], [3.345, 0.791, 5.661], [2.639, 2.362, 1.594], [1.212, 4.124, 9.681], [1.043, 9.286, 8.224], [1.062, 5.165, 2.673], [4.244, 3.558, 4.979], [0.562, 3.681, 6.569], [5.786, 1.547, 4.449], [5.778, 0.298, 5.695], [1.488, 6.865, 2.706], [0.419, 3.172, 1.197], [8.606, 4.5, 6.698], [9.659, 8.193, 5.892], [3.329, 1.091, 9.098], [6.931, 1.891, 0.22], [7.607, 4.729, 2.163], [3.64, 6.572, 5.045], [8.792, 2.573, 4.816], [0.49, 9.576, 4.101], [4.525, 1.457, 2.817], [1.986, 7.491, 8.946], [9.148, 1.567, 6.198], [0.32, 5.631, 7.439], [1.73, 8.573, 2.461], [1.368, 3.496, 3.098], [6.298, 7.195, 6.265], [8.806, 2.356, 9.34], [7.251, 2.394, 3.165], [4.486, 0.13, 7.368], [9.082, 3.085, 7.552], [2.021, 7.975, 4.811], [3.094, 0.239, 0.673], [7.509, 1.009, 7.703], [0.91, 1.496, 1.427], [3.492, 8.719, 7.837], [9.309, 4.589, 2.552], [9.645, 8.764, 9.316], [9.675, 5.912, 4.492], [2.366, 0.306, 3.37], [5.801, 4.606, 3.911], [5.211, 8.473, 7.475], [3.324, 8.179, 5.923], [7.778, 9.64, 1.141], [3.837, 9.154, 3.885]]}}, "run_times": ["melt and quenches on learned NEPs in LAMMPS, and an anneal on PET-MAD-S 1.6, 6 runs (149 atoms): 5,995 to 11,237 s each on 4 vCPUs (AMD EPYC, Intel Xeon).", "r²SCAN+rVV10 relaxation in VASP, 6 runs (149 atoms): 522 to 1,133 s each on 16 vCPUs (AMD EPYC, Intel Xeon).", "r²SCAN response to a field in VASP, with no result, 3 runs: 68 to 4,943 s each on 16 vCPUs (AMD EPYC).", "r²SCAN+rVV10 elastic constants in VASP, 6 runs (149 atoms): 645 to 2,030 s each on 16 vCPUs (AMD EPYC, Intel Xeon).", "HSE06 levels in VASP, 4 runs (149 atoms): 99 to 549 s each on 16 vCPUs (AMD EPYC).", "r²SCAN optical spectrum in VASP, 4 runs (149 atoms): 360 to 650 s each on 16 vCPUs (AMD EPYC).", "r²SCAN response to a field in VASP (149 atoms): 1,701 s on 16 vCPUs (AMD EPYC).", "r²SCAN+rVV10 force constants in VASP (149 atoms): 612 s on 16 vCPUs (AMD EPYC)."]}